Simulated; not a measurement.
{"formula": "CsNa2BO3", "space_group": "Pmmn", "property": "surface energy and band edges", "of": {"face": "(1 1 0)", "termination": "half a plane of Cs, with Na at 1.14 Å beneath it as cut"}, "method": {"name": "r²SCAN on a slab, with HSE06 for the band edges that are marked so", "program": "dft", "known_error": "In our tests on ten faces, ionisation energies were on average 0.4 eV off in HSE06 and 0.8 in r²SCAN, and up to 1.1 and 1.7 too low (MgO), and seven faces' affinities 0.3 and 0.4 eV off on average, and up to 0.9 and 1.2; the surface energy is untested."}, "notes": ["The cut leaves half of one plane on each side, and a face that ends in a whole plane can have very different values.", "The cut breaks 16.9 Cs–O (2.95 to 3.36 Å) and 8.4 Na–O (2.39 Å) bonds per nm², for the two new faces together.", "The slab is bare and stoichiometric. A learned potential (PET-OMat) chose its cut and starting positions, from which r²SCAN relaxed it, with its middle held. A reconstruction may have been missed.", "The remaining notes are on the crystal's structure and ground state.", "The gap in r²SCAN is typically 20 to 30% too narrow, by our tests."], "values": {"surface_energy_J_per_m2": 0.43, "ionisation_energy_eV": 2.87, "electron_affinity_eV": -1.39, "ionisation_energy_hse06_eV": 3.66, "electron_affinity_hse06_eV": -1.55, "tensile_surface_stress_averaged_over_directions_N_per_m": 0.8, "outer_atoms_move_out_from_slab_middle_A": {"Cs": -0.06}}, "structure": {"origin_choice": 2, "cell": {"a": 5.791, "b": 6.227, "c": 5.576}, "sites": [["Cs", "2a", 0.25, 0.25, 0.13], ["Na", "4e", 0.25, 0.5184, 0.6398], ["B", "2b", 0.25, 0.75, 0.2194], ["O", "2b", 0.25, 0.75, 0.9719], ["O", "4f", 0.544, 0.25, 0.6497]], "relaxed_in": "r²SCAN", "starting_structure": "a measured one from the Crystallography Open Database", "slab": {"atoms": 140, "thickness_A": 21.2, "surface_cell": {"a": 8.5, "b": 11.15, "gamma": 90.0}}}, "ground_state": {"method": "r²SCAN", "program": "dft", "energy_above_hull_meV_per_atom": 0, "magnetic_order": "none"}, "notes_on_the_results": {"notes": ["The slab's lowest empty level lies 1.6 eV below the crystal's conduction band. It isn't counted as a state of the face, since it is bound by under 0.7 eV, if at all, and so probably spreads into the vacuum."]}, "run_times": {"this_property": ["The learned potential PET-OMat, first guess at the structure, which DFT may not use (14 atoms): 12 s on 4 vCPUs (AMD EPYC).", "The learned potential PET-OMat, screening and relaxations of candidate slabs, 3 runs (at most 128 atoms): from 1.8 min (1 face) to 13 min (15 faces) on 16 vCPUs (AMD EPYC), summing to 17 min.", "r²SCAN relaxation in a fixed cell, 6 runs (cell with vacuum): from 9 s (28 atoms, 9 k-points, 7 steps) to 88 s (140 atoms, 4 k-points, 6 steps) on 16 vCPUs, summing to 2.9 min.", "r²SCAN single point, 6 runs (cell with vacuum): from 13 s (42 atoms, 16 k-points) to 43 s (140 atoms, 6 k-points) on 16 vCPUs (AMD EPYC), summing to 2.2 min.", "r²SCAN single point, 6 runs: from 8 s (14 atoms, 72 k-points) to 51 s (28 atoms, 16 k-points, cell with vacuum) on 4 vCPUs, summing to 2.3 min.", "r²SCAN single point with band energies, 3 runs (cell with vacuum): from 25 s (42 atoms, 16 k-points, bands at 28 k-points) to 94 s (140 atoms, 6 k-points, bands at 14 k-points) on 16 vCPUs (AMD EPYC), summing to 2.8 min.", "r²SCAN single point with band energies, 2 runs (14 atoms, 36 k-points, bands at 1 k-point): 10 to 13 s each on 4 vCPUs (Intel Xeon).", "HSE06 single point, 4 runs: from 7 s (14 atoms, 36 k-points) to 2.7 min (84 atoms, 4 k-points, cell with vacuum) on 16 vCPUs (AMD EPYC), summing to 3.7 min.", "Together these used 7.9 vCPU-hours.", "These runs were for 3 cuts of its faces together."]}}